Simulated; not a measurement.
{"subject": "A step of wet etching: the Ge–Si bond of GeH(SiH₃)F–SiH₃, attacked in water by HF, with 3 further water molecules", "context": "The cluster is a free molecule that stands for one site of SiGe, with no lattice to hold it. The etchant is met in dilute HF. Clusters and etchants are crossed systematically, so this needn't be a workable etch, and one step's rate isn't a film's etch rate.", "cluster_smiles": "[F][GeH:1]([SiH3])[SiH3:2]", "etchant_smiles": "[FH:3]", "numbered_atoms": "1 is the centre, 2 leaves it, and 3 or an atom like it attacks. Protons on N, O, S and halogens are free to move, so the names are of the starting forms.", "total_charge": 0, "method": {"search": "A learned potential (OrbMol-v2), with a correction for the solvent that we fitted to DFT, searched at random for the complexes, intermediates and saddles, with protons passing directly or by way of the other molecules. It kept only paths on which the named etchant breaks the named bond, though a water may bind the centre too, and which leave the cluster's other bonds whole. So an attack by another of the molecules, on another bond or on a capping group may be faster. Most of that search ran on a quicker network that we taught to copy the potential, which then refined the lowest. All structures are closed shells, so no path by way of radicals, or of the solid's own electrons and holes, was searched.", "structures_and_vibrations": "B3LYP-D4 in PySCF, in a C-PCM continuum of water with SMD's radii (but at least 2 Å for metals), then converged the lowest candidates, followed each saddle downhill to both its ends by relaxations in short steps, and gave the vibrations, by differences of its forces. Its basis is def2-SVP on H to F, and def2-TZVP on heavier atoms without the main groups' f functions, with diffuse functions on N, chalcogens and halogens. Every structure, vibration and energy here is from DFT or beyond. ", "energies": "Final energies are single points by PySCF, in the def2-TZVPD basis with density fitting, in SMD's continuum of water at 25 °C, with SMD18's radii for Br and I and at least 2 Å for each metal. Elements past Kr have def2's scalar-relativistic core potentials, and there is no other relativity, no spin–orbit coupling and no counterpoise correction. The second continuum is C-PCM, with 1.2 times the van der Waals radii (1.32 Å for H, and at least 2.4 Å for metals) and no surface tensions. The values in a vacuum are on the same structures. There most ions with two or more negative charges don't bind their last electrons, which only the basis holds in. CCSD(T) is a composite estimate of its basis limit in a vacuum, with ωB97M-V's solvation energy added: Hartree–Fock in quadruple zeta, MP2's correlation extrapolated from triple and quadruple zeta (both by PySCF), and Psi4's DLPNO-CCSD(T) less its local MP2 in triple zeta, with its normal cut-offs, but for a tight one on pairs and looser ones on triples. The bases are jun-cc-pV(n+d)Z for H, B to F and Al to Cl, cc-pwCVnZ for the d block, and aug-cc-pwCVnZ less its highest diffuse shell for the heavier p block, with core potentials from Cu on. The d block's outer cores and the heavier p block's d shells are correlated, and other cores are frozen. On 14 small reactions of ours, the local approximation was 0.014 eV (0.6% of their mean size) from canonical CCSD(T) on average, and at most 0.04 eV (3%), and bound every complex a little too weakly.", "charges_and_bond_orders": "Charges, Wiberg's bond orders (both in intrinsic atomic orbitals) and frontier levels are ωB97M-V's in SMD. Atoms are numbered by their lines in that point's own structure, and angles are in degrees.", "free_energies": "A free energy adds to each method's energy the zero-point and thermal terms of a rigid rotor and harmonic oscillator, with Grimme's free-rotor entropy for soft modes, at 1 mol/L. Each state is the lowest arrangement that was found for it, with no symmetry number or entropy of conformers, so values are for one bond. Changes of conformer and of hydrogen bonds, the moves of protons away from an intermediate's centre or within the reactants' and products' complexes, and a metal's uptake of water are all taken to be fast.", "barriers_and_rates": "The barrier is the largest rise in free energy along the path, from the separate reactants, their complex, or any intermediate that is reached before that rise's top. B3LYP-D4, with estimated thermal terms, judges which minima off the path are so reached. But where such a minimum seemed deep enough to raise the barrier, and its way in lay within about 30 kJ/mol of that top, ωB97M-V at 25 °C settles it for all methods. Every method's barrier is along the path that is lowest by ωB97M-V, which needn't be its own lowest. Rates are Eyring's, with no tunnelling or recrossing. The continuum is that of pure water at 25 °C at every temperature, which is a rough stand-in for a hot or concentrated bath, and its own entropy is counted in the energy. Bringing molecules together costs a gas's entropy here, so a barrier from the separate reactants probably grows too fast with temperature, by roughly 15 kJ/mol in 100 K, and these rates give no reliable activation energy."}, "known_errors": "These calculations missed their check against measurements, in every method. On 31 measured rates of molecules in water, ωB97M-V's barriers are 13 kJ/mol (17%) off on average, which is over a hundredfold in rate. It orders 49 of 53 clearly different pairs of molecules' rates rightly, but its differences are about as far off as the measured ones are large. Against 19 etch rates of Si, Ge and their compounds, each taken as one site's barrier, it's 27 kJ/mol (30%) off, and orders only 16 of 21 clear pairs rightly, so it doesn't predict selectivities. Its 22 activation energies are 30 kJ/mol (51%) too low on average. No molecule tested an oxidation, fluoride's attack on Si, or any bond of Si or Ge but Si–O, and nothing tested HfO₂, ZrO₂, a low-k film or any III–V compound but AlN. For bonds of Ge, ωB97M-V rightly makes SiGe slower than Si in TMAH, but with a barrier 40 kJ/mol (46%) too high. That of Ge in H₂O₂ is 57 (83%) too high, which wrongly makes it slower than Si there, though it really etches far faster. In our own tests, three new searches in place of the one, with an earlier and less thorough way of following them up, moved 102 barriers by 4 kJ/mol (6%) on average, 13 of them by over 10, and by at most 26. Converging and vibrating the structures again in a triple-zeta basis on every atom moved 21 smaller cases' barriers by 1.2 kJ/mol (1.4%) on average, and by at most 4. The forces leave out the grid's response. Adding it, on a finer grid, moved 34 structures' free energies by 0.3 kJ/mol on average (0.4% of a typical barrier), and by at most 3.", "separate_reactants": {"about": "The zero of every level is the cluster alone at 1 mol/L, and the etchant together with its waters at 1 mol/L, each in the continuum.", "cluster": {"centre": "Ge2", "centre's_charge": 0.55, "centre's_neighbours": [{"atoms": "Ge2–Si4", "group": "SiH₃, which leaves", "length_ang": 2.4, "bond_order": 0.97, "charge": 0.44}, {"atoms": "Ge2–F1", "group": "F", "length_ang": 1.828, "bond_order": 0.58, "charge": -0.61, "hydrogen_bonds_accepted": 0, "angle_from_the_leaving_atom": 104}, {"atoms": "Ge2–Si3", "group": "SiH₃", "length_ang": 2.4, "bond_order": 0.97, "charge": 0.44, "angle_from_the_leaving_atom": 118}, {"atoms": "Ge2–H5", "group": "H", "length_ang": 1.543, "bond_order": 0.94, "charge": -0.08, "angle_from_the_leaving_atom": 113}], "highest_filled_eV": -9.676, "lowest_empty_eV": 0.758}, "etchant_with_its_waters": {"molecules": "HF + 3 H₂O", "highest_filled_eV": -11.694}}, "mechanism": "associative: the centre takes a new group, and the bond breaks afterwards", "lowest_path_found": [{"point": "the reactants' complex", "molecules": "GeSi₂H₇F + HF + 3 H₂O", "free_energy_at_25_C_kJ_per_mol": {"ωB97M-V": 20.4, "PBE0-D3(BJ)": 25.8, "r²SCAN-D4": 20.7, "LC-ωPBE-D3(BJ)": 22.6, "ωB97M-V in C-PCM": 22.4}, "energy_without_thermal_terms_by_ωB97M-V_kJ_per_mol": -28.7, "centre": "Ge2", "centre's_charge": 0.51, "centre's_neighbours": [{"atoms": "Ge2–Si4", "group": "SiH₃, which leaves", "length_ang": 2.397, "bond_order": 0.97, "charge": 0.44}, {"atoms": "Ge2–F1", "group": "F", "length_ang": 1.867, "bond_order": 0.52, "charge": -0.61, "hydrogen_bonds_accepted": 1, "angle_from_the_leaving_atom": 101}, {"atoms": "Ge2–Si3", "group": "SiH₃", "length_ang": 2.398, "bond_order": 0.97, "charge": 0.45, "angle_from_the_leaving_atom": 118}, {"atoms": "Ge2–H9", "group": "H", "length_ang": 1.536, "bond_order": 0.94, "charge": -0.07, "angle_from_the_leaving_atom": 117}]}, {"point": "saddle 1", "what": "Between the two ends of its descents, Ge2–F5 forms, H20 moves from F5 to O7 and H22 moves from O7 to O8.", "unstable_mode_per_cm": "416i", "that_mode_mostly_changes": ["O7–H22", "O8–H22"], "free_energy_at_25_C_kJ_per_mol": {"ωB97M-V": 37.0, "PBE0-D3(BJ)": 36.1, "r²SCAN-D4": 26.9, "LC-ωPBE-D3(BJ)": 35.8, "ωB97M-V in C-PCM": 47.5}, "energy_without_thermal_terms_by_ωB97M-V_kJ_per_mol": -15.2, "note": "By ωB97M-V, with the thermal terms, it lies under a neighbouring minimum, and so is no barrier from that side.", "centre": "Ge2", "centre's_charge": 0.55, "centre's_neighbours": [{"atoms": "Ge2–Si4", "group": "SiH₃, which leaves", "length_ang": 2.39, "bond_order": 0.97, "charge": 0.43}, {"atoms": "Ge2–F1", "group": "F", "length_ang": 1.888, "bond_order": 0.48, "charge": -0.67, "hydrogen_bonds_accepted": 0, "angle_from_the_leaving_atom": 99}, {"atoms": "Ge2–Si3", "group": "SiH₃", "length_ang": 2.387, "bond_order": 0.97, "charge": 0.44, "angle_from_the_leaving_atom": 120}, {"atoms": "Ge2–F5", "group": "F", "length_ang": 2.333, "bond_order": 0.17, "charge": -0.65, "hydrogen_bonds_accepted": 2, "angle_from_the_leaving_atom": 82}, {"atoms": "Ge2–H9", "group": "H", "length_ang": 1.539, "bond_order": 0.94, "charge": -0.09, "angle_from_the_leaving_atom": 116}], "other_changing_bonds": [{"atoms": "F5–H20", "length_ang": 1.492, "bond_order": 0.17}, {"atoms": "O7–H20", "length_ang": 1.021, "bond_order": 0.67}, {"atoms": "O7–H22", "length_ang": 1.267, "bond_order": 0.37}, {"atoms": "O8–H22", "length_ang": 1.16, "bond_order": 0.47}]}, {"point": "intermediate 1", "what": "an adduct", "molecules": "GeSi₂H₇F₂⁻ + H₃O⁺ + 2 H₂O", "free_energy_at_25_C_kJ_per_mol": {"ωB97M-V": 40.4, "PBE0-D3(BJ)": 40.2, "r²SCAN-D4": 31.3, "LC-ωPBE-D3(BJ)": 39.6, "ωB97M-V in C-PCM": 51.3}, "energy_without_thermal_terms_by_ωB97M-V_kJ_per_mol": -15.1, "centre": "Ge2", "centre's_charge": 0.56, "centre's_neighbours": [{"atoms": "Ge2–Si4", "group": "SiH₃, which leaves", "length_ang": 2.391, "bond_order": 0.97, "charge": 0.42}, {"atoms": "Ge2–F1", "group": "F", "length_ang": 1.894, "bond_order": 0.47, "charge": -0.67, "hydrogen_bonds_accepted": 0, "angle_from_the_leaving_atom": 99}, {"atoms": "Ge2–Si3", "group": "SiH₃", "length_ang": 2.386, "bond_order": 0.97, "charge": 0.44, "angle_from_the_leaving_atom": 120}, {"atoms": "Ge2–F5", "group": "F", "length_ang": 2.301, "bond_order": 0.19, "charge": -0.65, "hydrogen_bonds_accepted": 2, "angle_from_the_leaving_atom": 82}, {"atoms": "Ge2–H9", "group": "H", "length_ang": 1.539, "bond_order": 0.94, "charge": -0.09, "angle_from_the_leaving_atom": 117}]}, {"point": "saddle 2", "what": "Between the two ends of its descents, Ge2–Si4 breaks and H17 moves from O6 to Si4.", "unstable_mode_per_cm": "407i", "that_mode_mostly_changes": ["Si4–H17", "O6–H17"], "free_energy_at_25_C_kJ_per_mol": {"ωB97M-V": 154.7, "PBE0-D3(BJ)": 154.2, "r²SCAN-D4": 148.0, "LC-ωPBE-D3(BJ)": 165.2, "ωB97M-V in C-PCM": 165.1}, "energy_without_thermal_terms_by_ωB97M-V_kJ_per_mol": 114.5, "centre": "Ge2", "centre's_charge": 1.09, "centre's_neighbours": [{"atoms": "Ge2–Si4", "group": "SiH₃, which leaves", "length_ang": 3.427, "bond_order": 0.09, "charge": -0.12}, {"atoms": "Ge2–F1", "group": "F", "length_ang": 1.805, "bond_order": 0.59, "charge": -0.6, "hydrogen_bonds_accepted": 0, "angle_from_the_leaving_atom": 164}, {"atoms": "Ge2–Si3", "group": "SiH₃", "length_ang": 2.4, "bond_order": 0.94, "charge": 0.45, "angle_from_the_leaving_atom": 83}, {"atoms": "Ge2–F5", "group": "F", "length_ang": 1.807, "bond_order": 0.58, "charge": -0.57, "hydrogen_bonds_accepted": 1, "angle_from_the_leaving_atom": 94}, {"atoms": "Ge2–H9", "group": "H", "length_ang": 1.53, "bond_order": 0.91, "charge": -0.07, "angle_from_the_leaving_atom": 62}], "other_changing_bonds": [{"atoms": "Si4–H17", "length_ang": 2.004, "bond_order": 0.38}, {"atoms": "O6–H17", "length_ang": 1.123, "bond_order": 0.51}]}, {"point": "the products' complex", "molecules": "GeSiH₆OF₂ + SiH₄ + 2 H₂O", "free_energy_at_25_C_kJ_per_mol": {"ωB97M-V": -10.8, "PBE0-D3(BJ)": 14.3, "r²SCAN-D4": -0.6, "LC-ωPBE-D3(BJ)": 2.3, "ωB97M-V in C-PCM": -6.3}, "energy_without_thermal_terms_by_ωB97M-V_kJ_per_mol": -54.7, "centre": "Ge2", "centre's_charge": 1.09, "centre's_neighbours": [{"atoms": "Ge2–Si4", "group": "SiH₄, which leaves", "length_ang": 4.233, "bond_order": 0, "charge": 0.58}, {"atoms": "Ge2–F1", "group": "F", "length_ang": 1.833, "bond_order": 0.54, "charge": -0.62, "hydrogen_bonds_accepted": 0}, {"atoms": "Ge2–Si3", "group": "SiH₃", "length_ang": 2.391, "bond_order": 0.94, "charge": 0.44}, {"atoms": "Ge2–F5", "group": "F", "length_ang": 1.807, "bond_order": 0.58, "charge": -0.57, "hydrogen_bonds_accepted": 1}, {"atoms": "Ge2–O6", "group": "OH₂", "length_ang": 2.427, "bond_order": 0.19, "charge": -0.76, "hydrogen_bonds_accepted": 0}, {"atoms": "Ge2–H9", "group": "H", "length_ang": 1.527, "bond_order": 0.92, "charge": -0.08}], "imaginary_modes_counted_as_real_per_cm": ["8i"]}], "barrier": {"at_25_C_kJ_per_mol": {"ωB97M-V": 154.7, "PBE0-D3(BJ)": 154.2, "r²SCAN-D4": 148.0, "LC-ωPBE-D3(BJ)": 165.2, "ωB97M-V in C-PCM": 165.1}, "range_over_the_methods_kJ_per_mol": 17.2, "that_range_as_percent_of_ωB97M-V's_barrier": 11, "by_ωB97M-V_it_runs": "from the separate reactants to saddle 2", "its_parts_by_ωB97M-V_kJ_per_mol": {"energy_in_a_vacuum": 148.2, "the_continuum": -33.7, "zero_point_energy": -7.0, "thermal_enthalpy": 2.8, "minus_T_times_entropy": 44.4}, "the_same_rise_by_the_structures'_B3LYP-D4_kJ_per_mol": 167.8}, "rates": [{"celsius": 25, "barrier_by_ωB97M-V_kJ_per_mol": 154.7, "log10_of_the_rate_per_second_with_1_mol_per_L_of_etchant": {"ωB97M-V": -14.3, "PBE0-D3(BJ)": -14.2, "r²SCAN-D4": -13.1, "LC-ωPBE-D3(BJ)": -16.1, "ωB97M-V in C-PCM": -16.1}, "log10_of_the_dilute_rate_constant_from_the_separate_reactants_by_ωB97M-V_L_per_mol_s": -14.3}, {"celsius": 80, "barrier_by_ωB97M-V_kJ_per_mol": 163.5, "log10_of_the_rate_per_second_with_1_mol_per_L_of_etchant": {"ωB97M-V": -11.3, "PBE0-D3(BJ)": -11.2, "r²SCAN-D4": -10.3, "LC-ωPBE-D3(BJ)": -12.9, "ωB97M-V in C-PCM": -12.9}}], "another_path": {"mechanism": "direct: no adduct of the new group was found to lie on the path", "points": ["the reactants' complex", {"point": "saddle 3", "what": "Between the two ends of its descents, Ge2–F5 forms, Ge2–Si4 breaks, H17 moves from O6 to Si4, H20 moves from O8 to O6 and H21 moves from F5 to O8.", "unstable_mode_per_cm": "371i", "that_mode_mostly_changes": ["Si4–H17", "O6–H17"], "free_energy_at_25_C_kJ_per_mol": {"ωB97M-V": 155.1, "PBE0-D3(BJ)": 154.9, "r²SCAN-D4": 148.4, "LC-ωPBE-D3(BJ)": 162.2, "ωB97M-V in C-PCM": 170.8}, "energy_without_thermal_terms_by_ωB97M-V_kJ_per_mol": 117.9, "centre": "Ge2", "centre's_charge": 1.07, "centre's_neighbours": [{"atoms": "Ge2–Si4", "group": "SiH₃, which leaves", "length_ang": 3.376, "bond_order": 0.13, "charge": -0.11}, {"atoms": "Ge2–F1", "group": "F", "length_ang": 1.795, "bond_order": 0.6, "charge": -0.59, "hydrogen_bonds_accepted": 0, "angle_from_the_leaving_atom": 72}, {"atoms": "Ge2–Si3", "group": "SiH₃", "length_ang": 2.397, "bond_order": 0.94, "charge": 0.44, "angle_from_the_leaving_atom": 79}, {"atoms": "Ge2–F5", "group": "F", "length_ang": 1.819, "bond_order": 0.57, "charge": -0.61, "hydrogen_bonds_accepted": 0, "angle_from_the_leaving_atom": 168}, {"atoms": "Ge2–H9", "group": "H", "length_ang": 1.528, "bond_order": 0.91, "charge": -0.08, "angle_from_the_leaving_atom": 84}], "other_changing_bonds": [{"atoms": "Si4–H17", "length_ang": 2.017, "bond_order": 0.36}, {"atoms": "O6–H17", "length_ang": 1.118, "bond_order": 0.52}]}, "the products' complex"], "barrier_at_25_C_kJ_per_mol": {"ωB97M-V": 155.1, "PBE0-D3(BJ)": 154.9, "r²SCAN-D4": 148.4, "LC-ωPBE-D3(BJ)": 162.2, "ωB97M-V in C-PCM": 170.8}}, "other_minima": [{"point": "intermediate 2", "what": "an adduct", "molecules": "GeSi₂H₉OF + HF + 2 H₂O", "free_energy_at_25_C_kJ_per_mol": {"ωB97M-V": 23.2, "PBE0-D3(BJ)": 28.6, "r²SCAN-D4": 25.0, "LC-ωPBE-D3(BJ)": 25.7, "ωB97M-V in C-PCM": 25.2}, "energy_without_thermal_terms_by_ωB97M-V_kJ_per_mol": -29.8, "centre": "Ge2", "centre's_charge": 0.5, "centre's_neighbours": [{"atoms": "Ge2–Si4", "group": "SiH₃, which leaves", "length_ang": 2.396, "bond_order": 0.97, "charge": 0.43}, {"atoms": "Ge2–F1", "group": "F", "length_ang": 1.912, "bond_order": 0.46, "charge": -0.62, "hydrogen_bonds_accepted": 1, "angle_from_the_leaving_atom": 96}, {"atoms": "Ge2–Si3", "group": "SiH₃", "length_ang": 2.391, "bond_order": 0.97, "charge": 0.46, "angle_from_the_leaving_atom": 120}, {"atoms": "Ge2–O6", "group": "OH₂", "length_ang": 2.489, "bond_order": 0.17, "charge": -0.76, "hydrogen_bonds_accepted": 0, "angle_from_the_leaving_atom": 87}, {"atoms": "Ge2–H9", "group": "H", "length_ang": 1.533, "bond_order": 0.94, "charge": -0.07, "angle_from_the_leaving_atom": 119}]}], "net_reaction": {"about": "That bond's reaction with the neutral reagent, between separate molecules in the continuum with no explicit water, each at 1 mol/L but for water, which is pure. Against eight measured equilibria, ωB97M-V's net reactions are 28 kJ/mol (109%) too favourable for the four in which HF replaces a borate's OH, and 6 (47%) off on average for the rest. Against the NBS tables (Wagman et al., J. Phys. Chem. Ref. Data 11, Suppl. 2, 1982), ωB97M-V in SMD hydrates a lone HF 14 kJ/mol (43%) too weakly, and a water 4 kJ/mol (16%) too strongly, which by itself makes the side with HF too high.", "smiles": "F + [F][GeH]([SiH3])[SiH3] >> [F][GeH]([F])[SiH3] + [SiH4]", "free_energy_at_25_C_kJ_per_mol": {"ωB97M-V": -58.6, "PBE0-D3(BJ)": -41.0, "r²SCAN-D4": -55.8, "LC-ωPBE-D3(BJ)": -48.9, "CCSD(T)": -48.7, "ωB97M-V in C-PCM": -55.7}, "energy_without_thermal_terms_by_ωB97M-V_kJ_per_mol": -49.7}, "other_saddles_or_held_points": {"about": "These are the structures' own B3LYP-D4 energies, with no thermal terms, above the reactants' complex. None is on the paths above.", "list": [{"between": ["the reactants' complex", "intermediate 2"], "is_a_saddle": false, "energy_kJ_per_mol": 10.5, "changing_bonds_ang": ["Ge–O 3.46"]}, {"between": ["the products' complex", "an intermediate with the bond broken and a new group on the centre"], "is_a_saddle": true, "energy_kJ_per_mol": 158.3, "changing_bonds_ang": ["Si–H 2.22", "O–H 1.30", "O–H 1.03", "O–H 1.13"]}]}, "starts_in_the_search": 8663, "series": ["Ge(SiH₃)–SiH₃, with H or F on the centre, in which what changes is the number of F groups on the centre", "GeH(SiH₃)F–SiH₃ with each etchant"], "structures_ang": {"the separate cluster": ["F 0.596 1.262 1.835", "Ge -0.312 0.714 0.346", "Si 1.343 0.809 -1.389", "Si -1.182 -1.435 0.966", "H -1.403 1.798 0.210", "H 0.710 0.418 -2.673", "H 1.881 2.188 -1.490", "H 2.442 -0.135 -1.065", "H -2.054 -1.297 2.159", "H -0.053 -2.347 1.273", "H -1.967 -1.975 -0.172"], "the reactants' complex": ["F -2.516 0.276 -0.142", "Ge -0.766 0.911 0.003", "Si -1.029 3.291 0.130", "Si 0.226 -0.018 -1.972", "F 1.792 1.523 0.313", "O -1.901 -2.423 0.151", "O 0.724 -2.562 1.036", "O 2.495 -0.567 1.263", "H -0.409 0.240 1.338", "H -0.240 3.929 -0.953", "H -2.463 3.639 -0.035", "H -0.549 3.782 1.445", "H 0.846 1.074 -2.761", "H 1.257 -1.025 -1.625", "H -0.837 -0.662 -2.786", "H -0.204 -2.449 0.713", "H -2.281 -1.529 0.028", "H -1.988 -2.850 -0.715", "H 3.289 -0.902 0.817", "H 0.641 -3.026 1.882", "H 2.111 0.626 0.716", "H 1.800 -1.279 1.154"], "saddle 1": ["F -2.235 -1.655 -2.883", "Ge -0.845 -0.963 -1.808", "Si 0.131 -2.994 -1.019", "Si -2.138 0.396 -0.327", "F 0.901 -0.140 -0.497", "O 0.934 -0.267 2.110", "O 1.347 2.317 -0.303", "O 1.160 2.293 2.111", "H -0.103 -0.229 -2.939", "H 0.066 -3.032 0.464", "H -0.591 -4.181 -1.551", "H 1.554 -3.081 -1.438", "H -3.581 0.345 -0.683", "H -1.978 -0.090 1.067", "H -1.684 1.809 -0.392", "H 0.897 -0.329 1.115", "H 0.069 -0.577 2.419", "H 1.067 1.280 2.249", "H 0.612 2.809 -0.704", "H 1.164 1.329 -0.481", "H 1.992 2.571 2.532", "H 1.260 2.389 0.959"], "intermediate 1": ["F -1.929 -1.765 -2.928", "Ge -0.614 -1.006 -1.796", "Si 0.406 -3.001 -0.975", "Si -2.040 0.278 -0.369", "F 1.027 -0.109 -0.456", "O 1.007 -0.169 2.113", "O 1.295 2.440 -0.313", "O 0.921 2.326 2.151", "H 0.124 -0.239 -2.908", "H 1.840 -3.046 -1.361", "H 0.310 -3.029 0.507", "H -0.265 -4.215 -1.511", "H -3.467 0.122 -0.759", "H -1.884 -0.181 1.036", "H -1.686 1.719 -0.437", "H 1.003 -0.259 1.114", "H 0.190 -0.593 2.418", "H 1.045 2.483 1.107", "H 1.195 1.454 -0.480", "H 0.570 2.864 -0.798", "H 0.041 2.659 2.404", "H 0.910 1.268 2.241"], "saddle 2": ["F 0.571 -3.402 -2.206", "Ge 0.276 -2.300 -0.806", "Si 1.805 -0.471 -1.081", "Si -0.043 -0.986 2.343", "F -1.392 -1.815 -1.302", "O -1.137 1.372 0.652", "O -2.043 0.804 -1.725", "O 0.853 3.079 0.471", "H 0.067 -3.278 0.352", "H 2.632 -0.788 -2.271", "H 2.639 -0.374 0.135", "H 1.005 0.748 -1.309", "H 1.268 -1.737 2.296", "H -0.978 -2.086 2.794", "H 0.129 -0.219 3.638", "H -1.914 -0.167 -1.729", "H -0.712 0.432 1.096", "H -0.379 2.033 0.558", "H -3.001 0.936 -1.801", "H -1.497 1.170 -0.277", "H 0.576 4.004 0.577", "H 1.276 3.044 -0.403"], "the products' complex": ["F -2.376 -0.618 1.427", "Ge -0.925 -1.459 0.686", "Si -1.037 -0.759 -1.597", "Si -1.973 2.635 0.937", "F 0.252 -0.506 1.674", "O 1.164 -2.479 -0.010", "O 2.948 -0.736 -1.045", "O 1.942 1.329 0.459", "H -1.083 -2.834 1.331", "H -0.975 -1.982 -2.432", "H 0.122 0.119 -1.865", "H -2.312 -0.039 -1.820", "H -3.371 2.253 0.628", "H -1.658 2.327 2.352", "H -1.040 1.909 0.043", "H 1.058 -3.230 -0.615", "H 1.299 0.772 0.942", "H -1.807 4.094 0.710", "H 2.666 0.071 -0.546", "H 1.394 1.927 -0.072", "H 1.853 -1.890 -0.422", "H 3.860 -0.903 -0.764"], "saddle 3": ["F 2.244 -2.033 -0.052", "Ge 0.938 -1.185 -0.945", "Si -1.156 -2.290 -0.571", "Si 0.473 -0.601 2.347", "F 1.449 -1.755 -2.595", "O -0.733 1.598 0.508", "O 1.278 3.182 -0.017", "O -1.739 1.132 -1.875", "H 1.334 0.290 -0.998", "H -1.663 -2.731 -1.894", "H -2.110 -1.365 0.074", "H -0.870 -3.463 0.284", "H 1.921 -0.455 2.751", "H 0.286 -2.094 2.470", "H -0.222 -0.139 3.611", "H 2.021 2.639 -0.330", "H -0.291 0.704 1.013", "H 0.044 2.224 0.321", "H 1.618 3.637 0.771", "H -1.116 1.339 -0.390", "H -1.151 0.759 -2.551", "H -2.555 0.610 -1.932"], "intermediate 2": ["F -1.564 -1.801 -0.118", "Ge -0.921 -0.060 0.340", "Si -2.921 0.985 1.134", "Si -0.083 0.477 -1.839", "F 2.535 -1.760 0.283", "O 0.166 2.033 1.136", "O 0.694 -3.196 -0.419", "O 2.661 1.012 0.722", "H 0.056 -0.565 1.409", "H -2.860 1.138 2.610", "H -4.103 0.161 0.773", "H -3.048 2.324 0.508", "H -1.067 -0.006 -2.842", "H 0.081 1.944 -1.983", "H 1.219 -0.192 -2.081", "H 1.754 -2.328 -0.018", "H 0.035 2.823 0.590", "H 0.782 -3.426 -1.358", "H 2.563 0.054 0.544", "H -0.189 -2.759 -0.333", "H 3.097 1.367 -0.067", "H 1.114 1.773 1.006"]}, "run_times": ["search by a learned potential (OrbMol-v2) plus a model of solvation, 3 runs (11 to 22 atoms): 16 to 1,404 s each on 16 vCPUs (AMD EPYC).", "convergence of saddles, with the descents to their ends, by B3LYP-D4 in C-PCM water, in PySCF, 6 runs (22 atoms): 216 to 1,385 s each on 8 vCPUs (AMD EPYC, Intel Xeon).", "relaxation of the lowest candidates by B3LYP-D4 in C-PCM water, in PySCF, 4 runs (22 atoms): 202 to 328 s each on 8 vCPUs (AMD EPYC, Intel Xeon).", "vibrations by B3LYP-D4 in C-PCM water, in PySCF, 7 runs (22 atoms): 517 to 670 s each on 16 vCPUs (AMD EPYC, Intel Xeon).", "def2-TZVPD single points in PySCF, in four functionals in SMD water, and in ωB97M-V also in C-PCM and a vacuum, 14 runs (2 to 22 atoms): 11 to 792 s each on 4 vCPUs (AMD EPYC, Intel Xeon).", "relaxation of the lowest candidates by B3LYP-D4 in C-PCM water, in PySCF, 5 runs (2 to 11 atoms): 12 to 117 s each on 4 vCPUs (AMD EPYC).", "vibrations by B3LYP-D4 in C-PCM water, in PySCF, 5 runs (2 to 11 atoms): 7 to 193 s each on 4 vCPUs (AMD EPYC).", "search by a learned potential (OrbMol-v2) plus a model of solvation, 3 runs (2 to 8 atoms): 11 to 19 s each on 4 vCPUs (AMD EPYC)."]}